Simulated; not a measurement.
{"formula": "LaFeCN", "space_group": "P4/nmm", "property": "band gap", "method": {"name": "HSE06, without phonons or spin–orbit coupling", "program": "dft", "known_error": "In our tests HSE06 left no gap in two magnets that are measured to have one of about 1 eV or more."}, "notes": ["The calculation keeps the crystal's symmetry, so it could miss a gap that needs orbitals or charges to order, or atoms to pair.", "The remaining notes are on the crystal's structure and ground state.", "r²SCAN can give a metal moments that are too large, or that the real one lacks, and can choose the wrong order.", "r²SCAN puts the magnetic metals Cr, Fe and Co too low in energy beside many of their compounds, so this crystal's energy above the hull may be too high."], "structure": {"origin_choice": 2, "cell": {"a": 3.602, "c": 7.824}, "sites": [["La", "2c", 0.25, 0.25, 0.3248], ["Fe", "2a", 0.75, 0.25, 0], ["C", "2c", 0.25, 0.25, 0.8397], ["N", "2c", 0.25, 0.25, 0.6598]], "relaxed_in": "r²SCAN", "starting_structure": "a guess, made by putting other elements into a known structure and scaling its cell"}, "values": {"band_gap_eV": 0.0}, "ground_state": {"method": "r²SCAN", "program": "dft", "energy_above_hull_meV_per_atom": 213, "band_gap_eV": 0.0, "magnetic_order": "ferromagnetic"}, "notes_on_the_results": {"notes": ["Neither spin has a gap at the Fermi level in HSE06."]}, "run_times": {"this_property": ["HSE06 single point with band energies, 2 runs (8 atoms, 144 k-points, bands at 4 k-points, spin-polarised): 29 to 59 s each on 16 vCPUs (Intel Xeon).", "PBEsol+U single point, 2 runs (8 atoms, 32 k-points, spin-polarised): 4 to 5 s each on 4 vCPUs (AMD EPYC).", "PBEsol+U search for the lowest filling of the orbitals (8 atoms, 32 k-points, spin-polarised, light settings): 8 s on 4 vCPUs (AMD EPYC).", "Together these used 25 vCPU-minutes."]}}